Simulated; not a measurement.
{"formula": "CuInS2", "space_group": "Pna2_1", "property": "surface energy and band edges", "of": {"face": "(0 1 0)", "termination": "S, with CuIn at 0.11 Å beneath it as cut"}, "method": {"name": "r²SCAN on a slab, with HSE06 for the band edges that are marked so", "program": "dft", "known_error": "In our tests on ten faces, ionisation energies were on average 0.4 eV off in HSE06 and 0.8 in r²SCAN, and up to 1.1 and 1.7 too low (MgO), and seven faces' affinities 0.3 and 0.4 eV off on average, and up to 0.9 and 1.2; the surface energy is untested."}, "notes": ["The cut breaks 4.6 Cu–S (2.31 Å) and 4.6 In–S (2.49 Å) bonds per nm², for the two new faces together.", "The slab is bare and stoichiometric. A learned potential (PET-OMat) chose its cut and starting positions, from which r²SCAN relaxed it, with its middle held. A reconstruction may have been missed.", "The remaining notes are on the crystal's structure and ground state.", "r²SCAN puts Cu's and Ag's filled d levels too high, so such a compound's gap is typically 0.6 to 1.1 eV too narrow, and can close."], "structure": {"cell": {"a": 6.769, "b": 7.797, "c": 6.432}, "sites": [["Cu", "4a", 0.0839, 0.1255, 0], ["In", "4a", 0.0869, 0.624, 0.002], ["S", "4a", 0.0714, 0.1117, 0.6425], ["S", "4a", 0.0925, 0.6389, 0.6143]], "relaxed_in": "r²SCAN", "starting_structure": "a calculated one from the Open Quantum Materials Database", "slab": {"atoms": 48, "thickness_A": 23.4, "surface_cell": {"a": 6.43, "b": 6.77, "gamma": 90.0}}}, "values": {"surface_energy_J_per_m2": 0.48, "ionisation_energy_eV": 5.21, "electron_affinity_eV": 4.81, "ionisation_energy_hse06_eV": 5.84, "electron_affinity_hse06_eV": 4.63, "gap_at_face_eV": 0.4, "tensile_surface_stress_averaged_over_directions_N_per_m": 0.0, "outer_atoms_move_out_from_slab_middle_A": {"S": -0.01}}, "measured": ["Measured on CuInS2 (chalcopyrite, I-42d): electron affinity 4.04 eV.", "Measured on CuInS2 (I-42d): ionisation energy 5.05 eV."], "ground_state": {"method": "r²SCAN", "program": "dft", "energy_above_hull_meV_per_atom": 0, "magnetic_order": "none"}, "notes_on_the_results": {"notes": ["Another cut of this face gives 0.5 J/m²."]}, "run_times": {"this_property": ["The learned potential PET-OMat, first guess at the structure, which DFT may not use (16 atoms): 9 s on 4 vCPUs (AMD EPYC).", "The learned potential PET-OMat, screening and relaxations of candidate slabs, 3 runs (at most 128 atoms): from 69 s (1 face) to 8.8 min (13 faces) on 16 vCPUs (AMD EPYC), summing to 12 min.", "r²SCAN relaxation in a fixed cell, 8 runs (cell with vacuum): from 26 s (32 atoms, 12 k-points, 4 steps) to 53 s (48 atoms, 12 k-points, 5 steps) on 16 vCPUs (AMD EPYC), summing to 5.2 min.", "r²SCAN single point, 15 runs: from 24 s (32 atoms, 70 k-points) to 6.9 min (96 atoms, 27 k-points, cell with vacuum) on 16 vCPUs (AMD EPYC), summing to 20 min.", "r²SCAN single point, 7 runs: from 16 s (16 atoms, 5×5×5 k-mesh) to 39 s (32 atoms, 6 k-points, cell with vacuum) on 4 vCPUs (AMD EPYC), summing to 2.6 min.", "r²SCAN single point with band energies, 4 runs (48 atoms, cell with vacuum): from 64 s (25 k-points, bands at 20 k-points) to 70 s (25 k-points, bands at 16 k-points) on 16 vCPUs (AMD EPYC), summing to 4.5 min.", "r²SCAN single point with band energies (16 atoms, 54 k-points, bands at 1 k-point): 12 s on 4 vCPUs (AMD EPYC).", "HSE06 single point, 5 runs: from 27 s (16 atoms, 54 k-points) to 95 s (32 atoms, 9 k-points, cell with vacuum) on 16 vCPUs (AMD EPYC), summing to 6.1 min.", "Together these used 13 vCPU-hours.", "These runs were for 6 cuts of its faces together."]}}